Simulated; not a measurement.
{"formula": "SrV2O6", "space_group": "Pnma", "property": "a calculation that gave no result", "of": {"calculation": "a core-hole calculation", "settings": {"element": "V", "functional": "hse06"}}, "method": {"name": "a core-hole calculation in HSE06, for the crystal as relaxed in r²SCAN", "program": "dft"}, "notes": ["The remaining notes are on the crystal's structure and ground state.", "In our tests on thirteen oxides of pentavalent V, the gap in r²SCAN was from 13% narrower than the measured one to 30% wider, and more often wider."], "structure": {"cell": {"a": 9.688, "b": 3.645, "c": 12.72}, "sites": [["Sr", "4c", 0.1338, 0.25, 0.1175], ["V", "4c", 0.0025, 0.25, 0.6327], ["V", "4c", 0.2427, 0.25, 0.4065], ["O", "4c", 0.0336, 0.25, 0.4036], ["O", "4c", 0.171, 0.25, 0.6082], ["O", "4c", 0.2818, 0.25, 0.284], ["O", "4c", 0.308, 0.25, 0.9306], ["O", "4c", 0.3927, 0.25, 0.4749], ["O", "4c", 0.4744, 0.25, 0.7399]], "relaxed_in": "r²SCAN", "starting_structure": "a measured one from the Crystallography Open Database"}, "ground_state": {"method": "r²SCAN", "program": "dft", "energy_above_hull_meV_per_atom": 0, "magnetic_order": "none"}, "notes_on_the_results": {"notes": ["The DFT code gave no binding energy, since with the hole the supercell's moments or occupations changed by more than it allows for a hole."]}, "run_times": {"this_calculation": ["HSE06 single point (36 atoms, 12 k-points): 20 s on 16 vCPUs (AMD EPYC).", "r²SCAN DFPT permittivity and Born charges with their ground state (36 atoms, 20 k-points, further k-points of its own for the field's response): 26 s on 16 vCPUs (AMD EPYC).", "pydefect, image-charge correction: 1 s on 4 vCPUs (AMD EPYC).", "HSE06 ΔSCF core-level binding energy from a ground state and a spin-polarised core-hole run, with its final state rejected (108 atoms, 4 k-points): 77 min on 32 vCPUs (AMD EPYC).", "Together these used 41 vCPU-hours."]}}